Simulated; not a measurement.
{"material": "amorphous Sc₀.₉Al₀.₁O₁.₅ on GaAs", "family": "amorphous insulators on silicon, germanium and other cubic channels", "design": {"channel": "GaAs", "host": "Sc", "guest": "Al", "share": 0.1, "nitrogen": 0}, "what": "one periodic stack of amorphous Sc₀.₉Al₀.₁O₁.₅ and GaAs(001), with two interfaces", "formula": "Al5Ga48Sc49As40O93", "method": "A stack is periodic, with two abrupt interfaces on GaAs(001), and has no native oxide, interlayer, hydrogen or fixed charge. Both of the channel's faces end in Ga. The insulator has just enough extra anions to take the electrons of the faces' cut bonds. The insulator was melted and quenched between the faces by the learned potential PET-MAD, with every mass set to 25 u, under restraints that keep the channel whole, its back bonds free of anions, the anions apart and the film unpolarised. Then r²SCAN relaxed it for up to about eight steps at one k-point, with the channel's inner planes held, and lined up the two sides by the potentials at their atoms. The insulator's edges are medians over 6 cells of the glass alone, which PET-MAD quenched and r²SCAN relaxed. They are from PBE0 with 1/ε∞ of exact exchange, in one snapshot of PET-MAD's zero-point and 300 K vibrations. The channel's edges are HSE06's at r²SCAN's lattice, with the valence edge raised as spin–orbit coupling raises r²SCAN's. The code is our DFT code, but for the channel's lattice and spin–orbit shift and the glass's ε∞, which are VASP's.", "check_against_measurements": {"summary": "This method failed its check, against internal photoemission from one group on 12 channels and photoemission from seven groups on silicon. Between channels, a change in the insulator's conduction edge over the channel's valence edge was 0.68 eV off (root mean square), where 0.5 was allowed and predicting no change gives 0.70. A change of insulator was 0.69 eV off for electrons, against 0.64, and 0.87 for holes, against 0.92. Without silica, both were about twice as far off as predicting no change. Against internal photoemission, the conduction edges of insulators other than silica lay 0.5 eV too low on silicon, on average, and 0.5 eV too high on germanium. Barriers for holes were 0.7 eV too high on average, and Al₂O₃'s and HfO₂'s on silicon 0.9 to 2.3 eV too high. Nine of the alloy channels weren't compared, SiGe among them. The channel's gap, which the barrier for electrons subtracts, is unchecked, as are the density, the permittivity and the bonds.", "properties": {}}, "caveats": ["The potential feels no long-range field, and it sets where the ions near the interface end up, and so the interface's dipole. Melting eight pairs again in r²SCAN moved their mean barriers by up to 0.7 eV, and the standard errors leave that out.", "A stack has a gap if r²SCAN gives it over 0.3 eV at its one k-point. The others are averaged in, and the mean is unsound if they are the majority.", "By our own rule, a cell is partly crystallised if its cations' strongest Bragg peak is over half a perfect crystal's. Glassy ones have 0.15 to 0.4 of it, and some lie between.", "The hybrid's gaps of these glasses can miss those of real films by about 2 eV either way. Silica's is 9.9 eV against a measured 8.9 (Afanas'ev and Stesmans, 2000)."], "this_stack": {"electron_barrier_ev": 2.197, "hole_barrier_ev": 2.53, "r2scan_gap_at_one_k_point_ev": 1.598}, "mean_of_all_stacks": {"electron_barrier_ev": 2.293, "hole_barrier_ev": 2.436, "percent_with_a_gap": 90.0}, "partly_crystallised": false, "strongest_bragg_peak_of_the_cations": 0.201, "mean_atom_of_the_channel_faces": {"bonds_to_insulator_anions": 1.938, "bonds_to_insulator_cations": 0.062, "bonds_along_the_face": 0.0, "share_with_under_four_bonds": 0.062}, "largest_force_left_ev_angstrom": 0.103, "quench_ps": 13.8, "structure_from_learned_potential": {"lattice_angstrom": [[11.336, 0.0, 0.0], [0.0, 11.336, 0.0], [0.0, 0.0, 32.137]], "sites_fractional": [["Ga", 0.9994, 0.0151, 0.4439], ["Ga", 0.2972, 0.282, 0.4551], ["Ga", 0.0305, 0.5259, 0.4385], ["Ga", 0.2374, 0.7231, 0.4472], ["Ga", 0.5424, 0.0289, 0.452], ["Ga", 0.7265, 0.2436, 0.4398], ["Ga", 0.4828, 0.4953, 0.4343], ["Ga", 0.8103, 0.7882, 0.4415], ["As", 0.1401, 0.3705, 0.4017], ["As", 0.3876, 0.1296, 0.4069], ["As", 0.1354, 0.8832, 0.4038], ["As", 0.364, 0.6291, 0.3937], ["As", 0.6245, 0.3811, 0.3953], ["As", 0.8714, 0.1303, 0.3974], ["As", 0.635, 0.8789, 0.4029], ["As", 0.8865, 0.6322, 0.3967], ["Ga", 0.0045, 0.2539, 0.3549], ["Ga", 0.2564, 0.0045, 0.3572], ["Ga", 0.011, 0.7605, 0.3541], ["Ga", 0.2463, 0.4966, 0.352], ["Ga", 0.4989, 0.2489, 0.3542], ["Ga", 0.7516, 0.0017, 0.3532], ["Ga", 0.5019, 0.7536, 0.3543], ["Ga", 0.7545, 0.506, 0.353], ["As", 0.125, 0.125, 0.3087], ["As", 0.375, 0.375, 0.3087], ["As", 0.125, 0.625, 0.3087], ["As", 0.375, 0.875, 0.3087], ["As", 0.625, 0.125, 0.3087], ["As", 0.875, 0.375, 0.3087], ["As", 0.625, 0.625, 0.3087], ["As", 0.875, 0.875, 0.3087], ["Ga", 0.0, 0.0, 0.2646], ["Ga", 0.25, 0.25, 0.2646], ["Ga", 0.0, 0.5, 0.2646], ["Ga", 0.25, 0.75, 0.2646], ["Ga", 0.5, 0.0, 0.2646], ["Ga", 0.75, 0.25, 0.2646], ["Ga", 0.5, 0.5, 0.2646], ["Ga", 0.75, 0.75, 0.2646], ["As", 0.125, 0.375, 0.2205], ["As", 0.375, 0.125, 0.2205], ["As", 0.125, 0.875, 0.2205], ["As", 0.375, 0.625, 0.2205], ["As", 0.625, 0.375, 0.2205], ["As", 0.875, 0.125, 0.2205], ["As", 0.625, 0.875, 0.2205], ["As", 0.875, 0.625, 0.2205], ["Ga", 0.0, 0.25, 0.1764], ["Ga", 0.25, 0.0, 0.1764], ["Ga", 0.0, 0.75, 0.1764], ["Ga", 0.25, 0.5, 0.1764], ["Ga", 0.5, 0.25, 0.1764], ["Ga", 0.75, 0.0, 0.1764], ["Ga", 0.5, 0.75, 0.1764], ["Ga", 0.75, 0.5, 0.1764], ["As", 0.125, 0.125, 0.1323], ["As", 0.375, 0.375, 0.1323], ["As", 0.125, 0.625, 0.1323], ["As", 0.375, 0.875, 0.1323], ["As", 0.625, 0.125, 0.1323], ["As", 0.875, 0.375, 0.1323], ["As", 0.625, 0.625, 0.1323], ["As", 0.875, 0.875, 0.1323], ["Ga", 0.0046, 0.9989, 0.0868], ["Ga", 0.2575, 0.239, 0.0885], ["Ga", 0.0024, 0.5015, 0.0886], ["Ga", 0.2496, 0.7507, 0.0886], ["Ga", 0.5028, 0.0015, 0.0852], ["Ga", 0.7466, 0.2495, 0.0876], ["Ga", 0.5025, 0.5027, 0.0876], ["Ga", 0.7538, 0.7451, 0.0871], ["As", 0.1307, 0.3676, 0.0462], ["As", 0.3804, 0.1295, 0.0392], ["As", 0.139, 0.8811, 0.0414], ["As", 0.3703, 0.6251, 0.0453], ["As", 0.6322, 0.3813, 0.043], ["As", 0.867, 0.1132, 0.0418], ["As", 0.6326, 0.8692, 0.0414], ["As", 0.8866, 0.6247, 0.0413], ["Ga", 0.9728, 0.2711, 0.0109], ["Ga", 0.2854, 0.9786, 0.9933], ["Ga", 0.0019, 0.7685, 0.9999], ["Ga", 0.265, 0.4756, 0.0026], ["Ga", 0.4895, 0.283, 0.9974], ["Ga", 0.7719, 0.9662, 0.9933], ["Ga", 0.4904, 0.7549, 0.0006], ["Ga", 0.7852, 0.4747, 0.9992], ["Sc", 0.2745, 0.4649, 0.7789], ["O", 0.5308, 0.6506, 0.9591], ["O", 0.7626, 0.5027, 0.8664], ["Sc", 0.3217, 0.3554, 0.5517], ["Sc", 0.1669, 0.6527, 0.707], ["Sc", 0.0608, 0.4368, 0.8312], ["O", 0.4308, 0.1765, 0.5874], ["Sc", 0.7617, 0.0072, 0.6192], ["Sc", 0.9268, 0.6539, 0.7531], ["O", 0.2198, 0.0454, 0.7543], ["Sc", 0.2788, 0.1531, 0.6201], ["Sc", 0.7545, 0.8873, 0.78], ["O", 0.0636, 0.9627, 0.6922], ["O", 0.0616, 0.7435, 0.9469], ["Sc", 0.1583, 0.7506, 0.8137], ["O", 0.2991, 0.9868, 0.545], ["Sc", 0.9774, 0.2412, 0.5936], ["O", 0.1811, 0.5693, 0.8236], ["Al", 0.3827, 0.2323, 0.8366], ["O", 0.4084, 0.8769, 0.9744], ["Sc", 0.2529, 0.9708, 0.6948], ["O", 0.2504, 0.5086, 0.5346], ["Al", 0.6382, 0.7731, 0.5838], ["Sc", 0.4089, 0.5879, 0.5194], ["O", 0.9823, 0.4571, 0.4867], ["Sc", 0.3877, 0.8279, 0.6334], ["Al", 0.6503, 0.1411, 0.9219], ["O", 0.0002, 0.5119, 0.8897], ["O", 0.0516, 0.1321, 0.4798], ["O", 0.1297, 0.3624, 0.7771], ["O", 0.5573, 0.0493, 0.8876], ["Sc", 0.5855, 0.99, 0.7046], ["Sc", 0.6683, 0.7212, 0.6808], ["O", 0.3683, 0.357, 0.7335], ["O", 0.3138, 0.5992, 0.7401], ["Sc", 0.5777, 0.2222, 0.6187], ["O", 0.0801, 0.5237, 0.6034], ["O", 0.523, 0.8317, 0.68], ["Sc", 0.0416, 0.1342, 0.6717], ["Sc", 0.8548, 0.394, 0.9071], ["O", 0.8948, 0.8734, 0.9754], ["O", 0.9396, 0.3098, 0.8528], ["O", 0.65, 0.4567, 0.7896], ["O", 0.5262, 0.6116, 0.4714], ["O", 0.1371, 0.9376, 0.8196], ["O", 0.5257, 0.8809, 0.5953], ["Sc", 0.0834, 0.6921, 0.6115], ["O", 0.3394, 0.809, 0.7929], ["O", 0.4248, 0.0451, 0.7144], ["Sc", 0.5904, 0.7644, 0.4911], ["O", 0.3924, 0.4088, 0.4716], ["O", 0.2588, 0.3333, 0.6092], ["O", 0.3148, 0.7442, 0.4985], ["O", 0.6064, 0.8138, 0.7557], ["Sc", 0.4222, 0.948, 0.914], ["O", 0.879, 0.1845, 0.5472], ["Sc", 0.4113, 0.4801, 0.6926], ["Sc", 0.3977, 0.5548, 0.9321], ["O", 0.2944, 0.795, 0.6932], ["Al", 0.9388, 0.8603, 0.6881], ["O", 0.8987, 0.1114, 0.6338], ["Sc", 0.527, 0.447, 0.8346], ["Sc", 0.154, 0.0888, 0.5317], ["O", 0.3264, 0.9084, 0.8663], ["O", 0.9068, 0.8989, 0.4685], ["O", 0.0903, 0.7448, 0.7593], ["O", 0.1173, 0.6343, 0.4684], ["O", 0.3567, 0.3823, 0.8255], ["O", 0.4658, 0.462, 0.5593], ["Sc", 0.8802, 0.6392, 0.8526], ["O", 0.7753, 0.6435, 0.7221], ["O", 0.7169, 0.0028, 0.9409], ["O", 0.2648, 0.1445, 0.8547], ["O", 0.1192, 0.1325, 0.5938], ["O", 0.6765, 0.3356, 0.5831], ["O", 0.3191, 0.9809, 0.6369], ["Sc", 0.5902, 0.4855, 0.6], ["O", 0.7912, 0.8765, 0.6668], ["O", 0.7506, 0.2168, 0.8135], ["O", 0.6321, 0.1496, 0.4752], ["O", 0.7734, 0.2196, 0.9023], ["O", 0.6488, 0.6568, 0.6219], ["O", 0.2284, 0.1568, 0.6813], ["Sc", 0.4802, 0.0131, 0.5565], ["O", 0.532, 0.2621, 0.8509], ["O", 0.2583, 0.0168, 0.938], ["O", 0.0221, 0.7051, 0.5528], ["O", 0.7734, 0.8557, 0.5756], ["Sc", 0.6052, 0.12, 0.8211], ["O", 0.0495, 0.3426, 0.5502], ["O", 0.7939, 0.757, 0.8968], ["O", 0.7636, 0.7471, 0.4953], ["O", 0.8958, 0.3636, 0.9748], ["Sc", 0.4173, 0.7347, 0.8482], ["O", 0.8597, 0.3409, 0.7526], ["Sc", 0.0169, 0.3631, 0.7271], ["O", 0.2206, 0.5403, 0.953], ["O", 0.5615, 0.1994, 0.9587], ["Sc", 0.8293, 0.1642, 0.7578], ["O", 0.5529, 0.6963, 0.546], ["Sc", 0.3068, 0.9843, 0.8055], ["Sc", 0.8002, 0.3927, 0.8084], ["Sc", 0.428, 0.7456, 0.7356], ["Sc", 0.6798, 0.9011, 0.8879], ["O", 0.2461, 0.7582, 0.5978], ["Sc", 0.9516, 0.8479, 0.9123], ["Sc", 0.0777, 0.5239, 0.5348], ["O", 0.2445, 0.5199, 0.6677], ["Sc", 0.336, 0.1819, 0.7356], ["Sc", 0.2143, 0.8306, 0.5413], ["O", 0.0352, 0.5384, 0.7222], ["Sc", 0.9626, 0.2841, 0.4994], ["O", 0.6469, 0.0964, 0.5743], ["O", 0.0673, 0.9294, 0.5336], ["O", 0.0325, 0.7443, 0.8647], ["O", 0.0491, 0.3231, 0.6589], ["O", 0.265, 0.2302, 0.5091], ["Sc", 0.0448, 0.9889, 0.7636], ["O", 0.5352, 0.6107, 0.7132], ["O", 0.7913, 0.3113, 0.486], ["Sc", 0.6555, 0.619, 0.9122], ["O", 0.6848, 0.0516, 0.7546], ["Sc", 0.1336, 0.6259, 0.907], ["O", 0.7244, 0.9769, 0.8358], ["O", 0.9029, 0.8691, 0.743], ["O", 0.521, 0.3971, 0.6474], ["O", 0.9903, 0.0144, 0.8914], ["O", 0.7941, 0.7172, 0.803], ["O", 0.4257, 0.1304, 0.7953], ["O", 0.9234, 0.0654, 0.7987], ["Sc", 0.647, 0.6267, 0.7693], ["O", 0.3087, 0.6622, 0.8905], ["O", 0.3953, 0.4042, 0.9768], ["O", 0.5006, 0.6222, 0.8104], ["O", 0.5214, 0.5209, 0.8909], ["Sc", 0.8801, 0.1402, 0.8554], ["Al", 0.1576, 0.4245, 0.6358], ["Sc", 0.7142, 0.2212, 0.5343], ["O", 0.5278, 0.9379, 0.5001], ["Sc", 0.9082, 0.8316, 0.5301], ["O", 0.0223, 0.7389, 0.6684], ["O", 0.9322, 0.5296, 0.8041], ["O", 0.7524, 0.5144, 0.9462], ["Sc", 0.1714, 0.0187, 0.8813], ["O", 0.6408, 0.0947, 0.6579], ["O", 0.5386, 0.8013, 0.8893], ["O", 0.9894, 0.1636, 0.728]]}, "structure_after_r2scan": {"lattice_angstrom": [[11.336, 0.0, 0.0], [0.0, 11.336, 0.0], [0.0, 0.0, 32.137]], "sites_fractional": [["Ga", 0.9874, 0.0057, 0.4431], ["Ga", 0.2841, 0.2797, 0.4544], ["Ga", 0.0245, 0.5209, 0.4375], ["Ga", 0.232, 0.7177, 0.4452], ["Ga", 0.5321, 0.0173, 0.4506], ["Ga", 0.7162, 0.2361, 0.4394], ["Ga", 0.4764, 0.4907, 0.4305], ["Ga", 0.796, 0.7807, 0.4398], ["As", 0.1357, 0.3683, 0.4004], ["As", 0.3812, 0.1271, 0.4064], ["As", 0.1313, 0.8813, 0.4034], ["As", 0.3601, 0.6283, 0.3916], ["As", 0.6215, 0.3767, 0.3943], ["As", 0.866, 0.1282, 0.3969], ["As", 0.6296, 0.8762, 0.4006], ["As", 0.8807, 0.6281, 0.396], ["Ga", 0.0016, 0.2514, 0.3549], ["Ga", 0.2539, 0.0035, 0.3572], ["Ga", 0.0081, 0.7573, 0.3546], ["Ga", 0.2433, 0.4935, 0.3513], ["Ga", 0.4954, 0.2451, 0.3541], ["Ga", 0.7489, 0.9998, 0.3527], ["Ga", 0.5004, 0.7523, 0.3538], ["Ga", 0.7522, 0.5034, 0.3527], ["As", 0.125, 0.125, 0.3087], ["As", 0.375, 0.375, 0.3087], ["As", 0.125, 0.625, 0.3087], ["As", 0.375, 0.875, 0.3087], ["As", 0.625, 0.125, 0.3087], ["As", 0.875, 0.375, 0.3087], ["As", 0.625, 0.625, 0.3087], ["As", 0.875, 0.875, 0.3087], ["Ga", 0.0, 0.0, 0.2646], ["Ga", 0.25, 0.25, 0.2646], ["Ga", 0.0, 0.5, 0.2646], ["Ga", 0.25, 0.75, 0.2646], ["Ga", 0.5, 0.0, 0.2646], ["Ga", 0.75, 0.25, 0.2646], ["Ga", 0.5, 0.5, 0.2646], ["Ga", 0.75, 0.75, 0.2646], ["As", 0.125, 0.375, 0.2205], ["As", 0.375, 0.125, 0.2205], ["As", 0.125, 0.875, 0.2205], ["As", 0.375, 0.625, 0.2205], ["As", 0.625, 0.375, 0.2205], ["As", 0.875, 0.125, 0.2205], ["As", 0.625, 0.875, 0.2205], ["As", 0.875, 0.625, 0.2205], ["Ga", 0.0, 0.25, 0.1764], ["Ga", 0.25, 0.0, 0.1764], ["Ga", 0.0, 0.75, 0.1764], ["Ga", 0.25, 0.5, 0.1764], ["Ga", 0.5, 0.25, 0.1764], ["Ga", 0.75, 0.0, 0.1764], ["Ga", 0.5, 0.75, 0.1764], ["Ga", 0.75, 0.5, 0.1764], ["As", 0.125, 0.125, 0.1323], ["As", 0.375, 0.375, 0.1323], ["As", 0.125, 0.625, 0.1323], ["As", 0.375, 0.875, 0.1323], ["As", 0.625, 0.125, 0.1323], ["As", 0.875, 0.375, 0.1323], ["As", 0.625, 0.625, 0.1323], ["As", 0.875, 0.875, 0.1323], ["Ga", 0.0025, 0.9993, 0.0868], ["Ga", 0.2554, 0.2399, 0.0887], ["Ga", 0.9998, 0.5025, 0.0887], ["Ga", 0.2476, 0.7516, 0.0884], ["Ga", 0.5005, 0.0017, 0.0853], ["Ga", 0.7456, 0.2494, 0.0875], ["Ga", 0.5015, 0.5023, 0.0877], ["Ga", 0.7518, 0.7457, 0.0869], ["As", 0.1241, 0.3657, 0.0468], ["As", 0.3751, 0.1278, 0.0391], ["As", 0.1328, 0.8794, 0.0408], ["As", 0.365, 0.6218, 0.0453], ["As", 0.6267, 0.3773, 0.0425], ["As", 0.8617, 0.1095, 0.0412], ["As", 0.625, 0.8663, 0.0411], ["As", 0.8818, 0.6222, 0.0408], ["Ga", 0.9684, 0.267, 0.0106], ["Ga", 0.2764, 0.9778, 0.9931], ["Ga", 0.994, 0.767, 0.9993], ["Ga", 0.2554, 0.4736, 0.003], ["Ga", 0.48, 0.2819, 0.9969], ["Ga", 0.7625, 0.9626, 0.9929], ["Ga", 0.4804, 0.7523, 0.0002], ["Ga", 0.7801, 0.4696, 0.9997], ["Sc", 0.25, 0.4513, 0.7778], ["O", 0.5174, 0.6491, 0.9577], ["O", 0.7437, 0.4912, 0.8672], ["Sc", 0.3037, 0.3371, 0.554], ["Sc", 0.1413, 0.6388, 0.7067], ["Sc", 0.0392, 0.4248, 0.8311], ["O", 0.4051, 0.1631, 0.5861], ["Sc", 0.7362, 0.9907, 0.6188], ["Sc", 0.9014, 0.6395, 0.7535], ["O", 0.1936, 0.0315, 0.7538], ["Sc", 0.254, 0.1368, 0.6197], ["Sc", 0.7296, 0.8734, 0.7798], ["O", 0.0373, 0.9486, 0.6924], ["O", 0.0477, 0.7381, 0.9456], ["Sc", 0.136, 0.737, 0.8133], ["O", 0.2833, 0.9671, 0.5422], ["Sc", 0.9549, 0.2202, 0.5925], ["O", 0.1586, 0.5565, 0.8221], ["Al", 0.3592, 0.2206, 0.8353], ["O", 0.3979, 0.8746, 0.9741], ["Sc", 0.2263, 0.9551, 0.6943], ["O", 0.2319, 0.4887, 0.5331], ["Al", 0.6168, 0.7554, 0.5842], ["Sc", 0.3916, 0.5622, 0.5147], ["O", 0.9788, 0.4432, 0.4843], ["Sc", 0.3628, 0.8127, 0.6328], ["Al", 0.6341, 0.1321, 0.9224], ["O", 0.9812, 0.501, 0.8891], ["O", 0.0366, 0.123, 0.4793], ["O", 0.1043, 0.3499, 0.7764], ["O", 0.5406, 0.0424, 0.8873], ["Sc", 0.5597, 0.9739, 0.7045], ["Sc", 0.6427, 0.7058, 0.6813], ["O", 0.3425, 0.3416, 0.7322], ["O", 0.2896, 0.5858, 0.7394], ["Sc", 0.554, 0.2075, 0.6177], ["O", 0.0602, 0.5125, 0.6039], ["O", 0.4975, 0.8164, 0.6793], ["Sc", 0.0151, 0.1203, 0.6726], ["Sc", 0.839, 0.3848, 0.9081], ["O", 0.8831, 0.8679, 0.9747], ["O", 0.9196, 0.2984, 0.8524], ["O", 0.6273, 0.4449, 0.7911], ["O", 0.5187, 0.6012, 0.4693], ["O", 0.1142, 0.9238, 0.8193], ["O", 0.5019, 0.8624, 0.5937], ["Sc", 0.0599, 0.681, 0.6107], ["O", 0.3159, 0.7973, 0.7922], ["O", 0.398, 0.029, 0.7136], ["Sc", 0.5753, 0.7503, 0.4926], ["O", 0.3789, 0.41, 0.4677], ["O", 0.2325, 0.3177, 0.6102], ["O", 0.3073, 0.7271, 0.4974], ["O", 0.5833, 0.8, 0.7539], ["Sc", 0.4047, 0.9409, 0.9133], ["O", 0.8594, 0.1659, 0.5456], ["Sc", 0.3872, 0.4649, 0.6917], ["Sc", 0.3814, 0.5523, 0.9326], ["O", 0.2693, 0.7798, 0.6924], ["Al", 0.9131, 0.846, 0.6882], ["O", 0.8765, 0.0933, 0.6329], ["Sc", 0.5016, 0.4363, 0.8351], ["Sc", 0.1407, 0.0703, 0.5289], ["O", 0.3057, 0.9008, 0.8656], ["O", 0.8927, 0.8904, 0.4663], ["O", 0.0656, 0.7313, 0.759], ["O", 0.1069, 0.6351, 0.4648], ["O", 0.3324, 0.3702, 0.8244], ["O", 0.4473, 0.4423, 0.5572], ["Sc", 0.8589, 0.6277, 0.8525], ["O", 0.751, 0.6272, 0.7221], ["O", 0.7014, 0.9943, 0.9406], ["O", 0.2399, 0.1336, 0.8525], ["O", 0.1007, 0.1166, 0.5895], ["O", 0.6561, 0.3197, 0.5829], ["O", 0.2923, 0.9656, 0.6362], ["Sc", 0.5699, 0.4707, 0.5986], ["O", 0.7659, 0.8612, 0.6666], ["O", 0.7287, 0.2033, 0.8145], ["O", 0.6218, 0.1384, 0.4729], ["O", 0.7565, 0.2097, 0.9023], ["O", 0.6253, 0.6411, 0.6227], ["O", 0.2014, 0.1405, 0.6808], ["Sc", 0.4607, 0.9968, 0.5552], ["O", 0.5081, 0.2519, 0.8492], ["O", 0.2433, 0.0117, 0.9374], ["O", 0.0013, 0.6904, 0.5517], ["O", 0.7501, 0.8407, 0.5747], ["Sc", 0.5827, 0.1072, 0.8216], ["O", 0.0207, 0.3337, 0.5518], ["O", 0.7733, 0.7461, 0.8966], ["O", 0.7506, 0.7372, 0.4933], ["O", 0.8894, 0.3585, 0.9744], ["Sc", 0.3963, 0.7261, 0.8476], ["O", 0.8336, 0.3279, 0.7533], ["Sc", 0.9898, 0.3498, 0.7272], ["O", 0.2052, 0.5339, 0.9532], ["O", 0.543, 0.1949, 0.9572], ["Sc", 0.8035, 0.151, 0.7587], ["O", 0.5411, 0.6735, 0.5457], ["Sc", 0.2829, 0.9729, 0.805], ["Sc", 0.7775, 0.3792, 0.8098], ["Sc", 0.4026, 0.7305, 0.7355], ["Sc", 0.6597, 0.891, 0.8884], ["O", 0.2235, 0.7437, 0.5968], ["Sc", 0.9323, 0.8375, 0.9119], ["Sc", 0.0596, 0.5073, 0.5363], ["O", 0.2193, 0.5041, 0.6683], ["Sc", 0.3094, 0.1662, 0.7349], ["Sc", 0.1976, 0.8106, 0.539], ["O", 0.0082, 0.5248, 0.7216], ["Sc", 0.9454, 0.2734, 0.4992], ["O", 0.6237, 0.0825, 0.5733], ["O", 0.053, 0.9119, 0.5296], ["O", 0.0104, 0.732, 0.8639], ["O", 0.0231, 0.308, 0.6586], ["O", 0.2521, 0.2211, 0.5074], ["Sc", 0.02, 0.9737, 0.7644], ["O", 0.5111, 0.5954, 0.7132], ["O", 0.7751, 0.3038, 0.4866], ["Sc", 0.641, 0.6065, 0.9126], ["O", 0.6597, 0.0385, 0.7546], ["Sc", 0.1155, 0.6153, 0.9071], ["O", 0.6999, 0.962, 0.8351], ["O", 0.8772, 0.8546, 0.7428], ["O", 0.4947, 0.383, 0.6453], ["O", 0.9718, 0.0026, 0.8904], ["O", 0.7686, 0.7027, 0.8027], ["O", 0.4019, 0.1174, 0.7945], ["O", 0.8994, 0.0519, 0.799], ["Sc", 0.6222, 0.6122, 0.7692], ["O", 0.2875, 0.6536, 0.8891], ["O", 0.3845, 0.4025, 0.9763], ["O", 0.474, 0.6104, 0.8089], ["O", 0.5018, 0.5147, 0.8906], ["Sc", 0.8615, 0.1293, 0.856], ["Al", 0.132, 0.4098, 0.6364], ["Sc", 0.6958, 0.2069, 0.5335], ["O", 0.5135, 0.9266, 0.4986], ["Sc", 0.8901, 0.8185, 0.5283], ["O", 0.9984, 0.7267, 0.6679], ["O", 0.9091, 0.5169, 0.804], ["O", 0.739, 0.5045, 0.9467], ["Sc", 0.1531, 0.0078, 0.8814], ["O", 0.6133, 0.077, 0.6567], ["O", 0.5157, 0.797, 0.8878], ["O", 0.9618, 0.1509, 0.7282]]}, "definitions": "The barrier for holes is the channel's valence edge less the insulator's, and that for electrons is the insulator's conduction edge less the channel's. By our own rule, the glass's valence edge passes over one filled level for every 20 anions, which in oxides usually puts it 0.2 to 0.7 eV under the highest, and with nitrogen can put it further. Its conduction edge passes over up to as many empty levels that are spread over fewer than ten atoms.", "run_times": ["r²SCAN and HSE06 on the channel's crystal in our DFT code (8 atoms): 46 s on 16 vCPUs (Intel Xeon).", "melt, quench and vibrations of the glass with PET-MAD, 6 runs (105 atoms): 1,690 to 1,758 s each on 4 vCPUs (AMD EPYC).", "r²SCAN relaxation of the glass in our DFT code, 6 runs (105 atoms): 90 to 302 s each on 16 vCPUs (AMD EPYC, Intel Xeon).", "levels of the glass in our DFT code, once with HSE06 and twice with dielectric-dependent PBE0, 6 runs (105 atoms): 228 to 776 s each on 16 vCPUs (AMD EPYC, Intel Xeon).", "melt and quench of the insulator on the channel with PET-MAD, 10 runs (235 atoms): 627 to 3,655 s each on 16 vCPUs (AMD EPYC, Intel Xeon).", "r²SCAN relaxation of the stack in our DFT code, 10 runs (235 atoms): 264 to 605 s each on 16 vCPUs (Intel Xeon)."]}